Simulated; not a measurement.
{"formula": "Mg2Pd4SnSb", "space_group": "R-3m", "property": "Mössbauer parameters", "of": {"nucleus": "119Sn"}, "method": {"name": "r²SCAN", "program": "dft", "known_error": "In our tests its isomer shifts missed 27 measured ones by 0.12 mm/s on average, and its splittings were typically a quarter off, and too large for tin(II)."}, "notes": ["The parameters are for atoms at rest. Velocities are for the γ ray of 23.87 keV. The splitting has the sign of eQVzz, for the excited level's tabulated quadrupole moment Q of −132 mb (Stone, IAEA, INDC(NDS)-0833, 2021).", "The isomer shift is against CaSnO₃ or SnO₂, from the density at the nucleus by a straight line that is fitted to the measured shifts of 27 sites. How well it ranks similar crystals hasn't been tested.", "Spin–orbit coupling is left out, which can move the gradients at and beside Sn and Sb. In our tests it moved some heavy elements' by next to nothing, and Bi's in Bi₂Se₃ by over half."], "values": {"sites": {"Sn": {"isomer_shift_mm_per_s": 1.42, "quadrupole_splitting_mm_per_s": 0.07, "Vzz_1e21_V_per_m2": -0.79, "asymmetry": 0, "Vzz_axis": "along c (towards a neighbouring Pd)"}}}, "structure": {"cell": {"a": 4.566, "c": 22.446}, "sites": [["Mg", "6c", 0, 0, 0.2507], ["Pd", "6c", 0, 0, 0.1241], ["Pd", "6c", 0, 0, 0.3742], ["Sn", "3a", 0, 0, 0], ["Sb", "3b", 0, 0, 0.5]], "relaxed_in": "r²SCAN", "starting_structure": "a calculated one from the Alexandria database"}, "ground_state": {"method": "r²SCAN", "program": "dft", "energy_above_hull_meV_per_atom": 25, "magnetic_order": "none"}, "notes_on_the_results": {"notes": ["At Sn, a coarser mesh of k-points changes the quadrupole splitting by 0.01 mm/s.", "By Löwdin's projections, Sn's valence shell holds 1.43 s and 3.27 p electrons, of which the p orbital along the axis of Vzz holds 1.10 electrons, and the two across it 1.08 each on average. These counts move charge from anions to cations, so they compare only between sites with like neighbours, and to about 0.03 electron. In our tests an imbalance of under 0.2 electron followed the gradient poorly. In a few test crystals an s electron was worth about +3.6 mm/s of shift, and a p electron −0.4."]}, "run_times": {"this_property": ["r²SCAN single point with electric field gradients (8 atoms, 2,916 k-points): 13 s on 16 vCPUs (AMD EPYC).", "r²SCAN single point with electric field gradients (8 atoms, 1,372 k-points): 24 s on 4 vCPUs (AMD EPYC).", "r²SCAN single point (8 atoms, 864 k-points): 22 s on 4 vCPUs (AMD EPYC).", "Together these used 6.5 vCPU-minutes."]}}